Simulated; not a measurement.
{"formula": "MgHg3S4", "space_group": "P-43m", "property": "lattice thermal conductivity", "of": {"temperature_K": 300}, "method": {"name": "the phonons' Boltzmann equation with three-phonon, four-phonon and isotope scattering, and wave-like tunnelling between branches, on forces from r²SCAN+rVV10", "program": "The DFT code, phono3py 4.13 and FourPhonon 1.3, with our own scripts for the force constants", "known_error": "In our tests near 300 K, some in PBEsol, crystals that were too anharmonic for this method or had imaginary modes came out at 0.3 to 4 times the measured value."}, "notes": ["Mg and Hg are ordered here on sites with like surroundings, over which a real sample may mix them at random. The conductivity is the ordered model's. Scattering by disorder is left out, so the disordered alloy's may be several times lower, above all where it mixes unlike masses.", "Wavevectors q are in the reciprocal axes of the conventional cell.", "The values leave out spin–orbit coupling.", "The remaining notes are on the crystal's structure and ground state.", "Without spin–orbit coupling, a narrow gap in r²SCAN+rVV10 of a compound of Sb, Te, Hg or Tl can be too wide as well as too narrow."], "caution": "Some of these results are doubtful; see the notes after them.", "structure": {"cell": {"a": 5.83}, "sites": [["Mg", "1a", 0, 0, 0], ["Hg", "3c", 0, 0.5, 0.5], ["S", "4e", 0.2422, 0.2422, 0.2422]], "relaxed_in": "r²SCAN+rVV10", "starting_structure": "a calculated one from the Alexandria database"}, "values": {"conductivity_W_per_m_K": null}, "ground_state": {"method": "r²SCAN+rVV10", "program": "dft", "energy_above_hull_meV_per_atom": 54, "magnetic_order": "none"}, "notes_on_the_results": {"notes": ["The conductivity isn't settled, since at 300 K the calculated widths of its phonons are on average 8.3% of their frequencies, and we trust this perturbation theory only up to 8%. Without four-phonon scattering, whose calculated rates are unsure once they are so high, the mean width would be 4.4%. The fitted force constants give no imaginary phonon.", "The solution itself came to 0.52 W/(m K), as a mean over directions. That and the figures below may be far off, and count as no values. In our tests, crystals that were too anharmonic mostly came out at 0.4 to 0.9 times their measured conductivities, but CuI at 4 times. The force constants were fitted to the forces in 78 randomly displaced supercells, with Born charges found by perturbation theory with r²SCAN.", "The heat capacity is 1.55 MJ/(m³ K). In displacements as large as classical thermal motion's, the cubic forces are 26% of the harmonic ones. The strongest bonds set that figure, which says little of a loosely held atom. Over all the modes, most of which carry little heat, the phonons' widths are on average 8.3% of their frequencies, and would be 4.4% without four-phonon scattering. Four-phonon collisions make 53% of the scattering of those that carry the heat.", "Half of the heat is carried by phonons below 25 cm⁻¹, and nine tenths below 159, in a spectrum that reaches 363 and whose widest gap runs from 89 to 143. Half is carried by free paths of over 3.7 nm, in modes that hold 1.2% of the heat capacity. Half is carried by phonons that are faster than 1.3 km/s, and half by those that live longer than 2.7 ps. These medians follow whichever modes still carry the heat, so more scattering can raise them.", "By frequency, in steps of 25 cm⁻¹ from zero, the shares of the heat are 43, 23, 15, 4, 0, 1, 5, 0, 1 and 3%, with 4% above 250. By branch, counted from the lowest at each wavevector, the first 6 carry 13, 6, 6, 2, 3 and 32%, and the other 18 together 38%.", "These are the 8 modes with the largest shares of the heat on this mesh of 1,331 wavevectors, each with its number of equivalent wavevectors, its frequency, speed and lifetime, and their joint share: branch 6 at q = (1/11, 0, 0), ×6, 17 cm⁻¹, 3.1 km/s, 35 ps, 17.2%; branch 6 at q = (1/11, 1/11, 0), ×12, 25 cm⁻¹, 3.0 km/s, 10 ps, 8.2%; branch 1 at q = (2/11, 1/11, 0), ×24, 13 cm⁻¹, 1.3 km/s, 14 ps, 3.0%; branch 1 at q = (1/11, 1/11, 0), ×12, 7 cm⁻¹, 0.95 km/s, 37 ps, 2.8%; branch 1 at q = (1/11, 0, 0), ×6, 8 cm⁻¹, 1.5 km/s, 22 ps, 2.4%; branch 2 at q = (1/11, 0, 0), ×6, 8 cm⁻¹, 1.5 km/s, 22 ps, 2.4%; branch 6 at q = (2/11, 1/11, 0), ×24, 36 cm⁻¹, 2.1 km/s, 3.2 ps, 2.0%; branch 6 at q = (1/11, 1/11, 1/11), ×8, 33 cm⁻¹, 2.7 km/s, 4.4 ps, 1.6%. The modes nearest Γ also stand for the longer waves that the mesh misses, so their shares, and those of the lowest frequencies, depend on the mesh. The four-phonon rates are sampled at random, so the lifetime and share of a mode that is scattered mostly that way can be far off.", "It would be 121% higher without four-phonon scattering, 1% higher with one isotope of each element, and the same by relaxation times. The rise without four-phonon scattering is more than those collisions' share suggests, partly since it rests on modes with little other scattering, which are sampled coarsely. Tunnelling between modes gives 33% of it, or 0.17 W/(m K), which is left out of the shares of the heat above. Our own correction for the longest sound waves, which phono3py's mesh samples poorly, gives 9% of the conductivity. In grains of 100 nm, whose walls scatter every phonon, it is 0.46 W/(m K), or 88% as much. Of the heat in those grains, tunnelling aside, half is carried below 35 cm⁻¹ and nine tenths below 222, and the lowest three branches carry 26%. Tunnelling isn't calculated again for the mean values without four-phonon scattering, with one isotope of each element and in grains, but is held at 0.17 W/(m K).", "By the fitted force constants, the lowest optical mode at Γ is 15 cm⁻¹, with 94% of its kinetic energy on Hg; and the lowest mode of the waves that double the cell, at R, is 15 cm⁻¹, with 92% of its kinetic energy on Hg. Under 40 cm⁻¹ the fit can be off by tens of cm⁻¹, and can hide a weak instability.", "At 300 K its phonons are strongly damped. Heat then also shifts their frequencies, which is left out, and can change the value by a third or more.", "A separate calculation of its harmonic spectrum, by frozen waves, found no imaginary mode at its own wavevectors."]}, "run_times": {"this_property": ["Drawing of randomly displaced supercells: 1 s on 4 vCPUs (Intel Xeon).", "r²SCAN+rVV10 single point, 58 runs: from 8 s (32 atoms, 2×2×2 k-mesh) to 22 s (40 atoms, 16 k-points) on 16 vCPUs, summing to 12 min.", "r²SCAN+rVV10 single point, 24 runs: from 13 s (24 atoms, 2×2×2 k-mesh) to 21 s (40 atoms, 4 k-points) on 4 vCPUs (AMD EPYC), summing to 6.9 min.", "r²SCAN DFPT permittivity and Born charges with their ground state (8 atoms, 256 k-points, 9×9×9 k-mesh for the density and further k-points of its own for the field's response): 37 s on 16 vCPUs (AMD EPYC).", "phono3py and FourPhonon, phonon Boltzmann transport with three-phonon scattering and randomly sampled four-phonon processes, after a fit of force constants to given forces (8 atoms, 1,331 three-phonon q-points): 53 s on 16 vCPUs (AMD EPYC).", "Together these used 4.0 vCPU-hours."]}}